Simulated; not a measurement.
{"formula": "Gd7LuO12", "space_group": "I2_12_12_1", "property": "Raman spectrum", "method": {"name": "harmonic modes at Γ, from force constants by displacements in r²SCAN, and Born charges and Raman tensors by perturbation theory in PBEsol, with Placzek's formula for a powder's areas at 532 nm and 300 K, off resonance", "program": "The DFT code, with our own scripts for the modes, their symmetries and their areas", "known_error": "In our tests on 11 magnets with a gap, ten of them with a U, half of 62 measured Raman lines were met within 1.2%, and nine in ten within 3.8%."}, "notes": ["Strongest means of largest area. Widths aren't calculated, and a narrow line may stand taller.", "At third order the DFT code takes a magnet only in a GGA without a U, whose gap is usually far too narrow, and the response may then be several times too large. So the lines' areas, the permittivity and any longitudinal frequency are unsettled, and nothing that rests on them counts as a value.", "Only a few kinds of bond are examined in naming a mode's motion, so it may also stretch others.", "Polar modes are given at their transverse frequencies, with only the Raman area that is scattered within about 15 cm⁻¹ of those. Their longitudinal and oblique waves scatter at other frequencies, and are left out of the lines, the total and the shares.", "Scattering by magnons is left out.", "The remaining notes are on the crystal's structure and ground state.", "The gap in r²SCAN is typically 20 to 30% too narrow, by our tests.", "r²SCAN can choose the wrong magnetic order, or give one to a crystal that really has none."], "caution": "Some of these results are doubtful; see the notes after them.", "values": {"lines_allowed_by_symmetry": 117, "strongest_line_cm-1": null, "strongest_line_percent_of_area": null, "strongest_line_efficiency_1e-9_per_cm_per_sr": null, "total_efficiency_1e-9_per_cm_per_sr": null, "lines": [{"frequency_cm-1": 79, "symmetry": "A", "area_percent_of_strongest": null, "kinetic_energy_and_motion": "Gd 92%"}, {"frequency_cm-1": 84, "symmetry": "B3", "area_percent_of_strongest": null, "kinetic_energy_and_motion": "Gd 95%"}, {"frequency_cm-1": 85, "symmetry": "B1", "area_percent_of_strongest": null, "kinetic_energy_and_motion": "Gd 84%"}, {"frequency_cm-1": 86, "symmetry": "B2", "area_percent_of_strongest": null, "kinetic_energy_and_motion": "Gd 93%"}, {"frequency_cm-1": 93, "symmetry": "A", "area_percent_of_strongest": null, "kinetic_energy_and_motion": "Gd 76%, Lu 20%"}, {"frequency_cm-1": 94, "symmetry": "B3", "area_percent_of_strongest": null, "kinetic_energy_and_motion": "Gd 92%"}, {"frequency_cm-1": 94, "symmetry": "B2", "area_percent_of_strongest": null, "kinetic_energy_and_motion": "Gd 74%, Lu 21%"}, {"frequency_cm-1": 95, "symmetry": "A", "area_percent_of_strongest": null, "kinetic_energy_and_motion": "Gd 90%"}, {"frequency_cm-1": 96, "symmetry": "B1", "area_percent_of_strongest": null, "kinetic_energy_and_motion": "Gd 63%, Lu 32%"}, {"frequency_cm-1": 98, "symmetry": "B3", "area_percent_of_strongest": null, "kinetic_energy_and_motion": "Gd 73%, Lu 23%"}, {"frequency_cm-1": 98, "symmetry": "B1", "area_percent_of_strongest": null, "kinetic_energy_and_motion": "Gd 64%, Lu 32%"}, {"frequency_cm-1": 99, "symmetry": "B2", "area_percent_of_strongest": null, "kinetic_energy_and_motion": "Gd 85%"}, {"frequency_cm-1": 111, "symmetry": "B2", "area_percent_of_strongest": null, "kinetic_energy_and_motion": "Gd 88%"}, {"frequency_cm-1": 113, "symmetry": "B1", "area_percent_of_strongest": null, "kinetic_energy_and_motion": "Gd 92%"}, {"frequency_cm-1": 113, "symmetry": "B3", "area_percent_of_strongest": null, "kinetic_energy_and_motion": "Gd 97%"}, {"frequency_cm-1": 115, "symmetry": "A", "area_percent_of_strongest": null, "kinetic_energy_and_motion": "Gd 77%, Lu 18%"}, {"frequency_cm-1": 121, "symmetry": "B2", "area_percent_of_strongest": null, "kinetic_energy_and_motion": "Gd 82%"}, {"frequency_cm-1": 122, "symmetry": "B3", "area_percent_of_strongest": null, "kinetic_energy_and_motion": "Gd 93%"}, {"frequency_cm-1": 122, "symmetry": "B1", "area_percent_of_strongest": null, "kinetic_energy_and_motion": "Gd 74%, Lu 23%"}, {"frequency_cm-1": 129, "symmetry": "B1", "area_percent_of_strongest": null, "kinetic_energy_and_motion": "Gd 96%"}, {"frequency_cm-1": 129, "symmetry": "B2", "area_percent_of_strongest": null, "kinetic_energy_and_motion": "Gd 73%, Lu 26%"}, {"frequency_cm-1": 129, "symmetry": "B3", "area_percent_of_strongest": null, "kinetic_energy_and_motion": "Gd 75%, Lu 24%"}, {"frequency_cm-1": 133, "symmetry": "B1", "area_percent_of_strongest": null, "kinetic_energy_and_motion": "Gd 97%"}, {"frequency_cm-1": 133, "symmetry": "B2", "area_percent_of_strongest": null, "kinetic_energy_and_motion": "Gd 60%, Lu 37%"}, {"frequency_cm-1": 136, "symmetry": "B3", "area_percent_of_strongest": null, "kinetic_energy_and_motion": "Gd 95%"}, {"frequency_cm-1": 142, "symmetry": "B1", "area_percent_of_strongest": null, "kinetic_energy_and_motion": "Gd 91%"}, {"frequency_cm-1": 142, "symmetry": "B2", "area_percent_of_strongest": null, "kinetic_energy_and_motion": "Gd 66%, Lu 31%"}, {"frequency_cm-1": 143, "symmetry": "A", "area_percent_of_strongest": null, "kinetic_energy_and_motion": "Gd 66%, Lu 30%"}, {"frequency_cm-1": 144, "symmetry": "B3", "area_percent_of_strongest": null, "kinetic_energy_and_motion": "Gd 93%"}, {"frequency_cm-1": 146, "symmetry": "A", "area_percent_of_strongest": null, "kinetic_energy_and_motion": "Gd 93%"}, {"frequency_cm-1": 169, "symmetry": "A", "area_percent_of_strongest": null, "kinetic_energy_and_motion": "Gd 86%"}, {"frequency_cm-1": 169, "symmetry": "B1", "area_percent_of_strongest": null, "kinetic_energy_and_motion": "Gd 64%, Lu 32%"}, {"frequency_cm-1": 172, "symmetry": "B3", "area_percent_of_strongest": null, "kinetic_energy_and_motion": "Gd 79%, Lu 15%"}, {"frequency_cm-1": 175, "symmetry": "B2", "area_percent_of_strongest": null, "kinetic_energy_and_motion": "Gd 84%"}, {"frequency_cm-1": 177, "symmetry": "A", "area_percent_of_strongest": null, "kinetic_energy_and_motion": "Gd 89%"}, {"frequency_cm-1": 177, "symmetry": "B3", "area_percent_of_strongest": null, "kinetic_energy_and_motion": "Gd 91%"}, {"frequency_cm-1": 177, "symmetry": "B1", "area_percent_of_strongest": null, "kinetic_energy_and_motion": "Gd 86%"}, {"frequency_cm-1": 178, "symmetry": "B1", "area_percent_of_strongest": null, "kinetic_energy_and_motion": "Gd 73%, Lu 22%"}, {"frequency_cm-1": 178, "symmetry": "B2", "area_percent_of_strongest": null, "kinetic_energy_and_motion": "Gd 87%"}, {"frequency_cm-1": 180, "symmetry": "B3", "area_percent_of_strongest": null, "kinetic_energy_and_motion": "Gd 94%"}, {"frequency_cm-1": 181, "symmetry": "A", "area_percent_of_strongest": null, "kinetic_energy_and_motion": "Gd 95%"}, {"frequency_cm-1": 183, "symmetry": "B2", "area_percent_of_strongest": null, "kinetic_energy_and_motion": "Gd 93%"}, {"frequency_cm-1": 217, "symmetry": "B2", "area_percent_of_strongest": null, "kinetic_energy_and_motion": "Gd 87%"}, {"frequency_cm-1": 217, "symmetry": "B1", "area_percent_of_strongest": null, "kinetic_energy_and_motion": "Gd 90%"}, {"frequency_cm-1": 218, "symmetry": "B3", "area_percent_of_strongest": null, "kinetic_energy_and_motion": "Gd 93%"}, {"frequency_cm-1": 256, "symmetry": "B1", "area_percent_of_strongest": null, "kinetic_energy_and_motion": "O 89%; stretches Gd–O"}, {"frequency_cm-1": 258, "symmetry": "B2", "area_percent_of_strongest": null, "kinetic_energy_and_motion": "O 89%; stretches Gd–O"}, {"frequency_cm-1": 263, "symmetry": "B3", "area_percent_of_strongest": null, "kinetic_energy_and_motion": "O 87%; stretches Gd–O"}, {"frequency_cm-1": 282, "symmetry": "B3", "area_percent_of_strongest": null, "kinetic_energy_and_motion": "O 94%; stretches Gd–O"}, {"frequency_cm-1": 284, "symmetry": "A", "area_percent_of_strongest": null, "kinetic_energy_and_motion": "O 96%; stretches Gd–O"}, {"frequency_cm-1": 289, "symmetry": "B3", "area_percent_of_strongest": null, "kinetic_energy_and_motion": "O 96%; stretches Gd–O"}, {"frequency_cm-1": 291, "symmetry": "B1", "area_percent_of_strongest": null, "kinetic_energy_and_motion": "O 92%; stretches Gd–O"}, {"frequency_cm-1": 292, "symmetry": "B1", "area_percent_of_strongest": null, "kinetic_energy_and_motion": "O 97%"}, {"frequency_cm-1": 292, "symmetry": "B2", "area_percent_of_strongest": null, "kinetic_energy_and_motion": "O 94%; stretches Gd–O"}, {"frequency_cm-1": 293, "symmetry": "B2", "area_percent_of_strongest": null, "kinetic_energy_and_motion": "O 96%; stretches Gd–O"}, {"frequency_cm-1": 295, "symmetry": "B1", "area_percent_of_strongest": null, "kinetic_energy_and_motion": "O 97%; stretches Gd–O"}, {"frequency_cm-1": 301, "symmetry": "B2", "area_percent_of_strongest": null, "kinetic_energy_and_motion": "O 97%; stretches Gd–O"}, {"frequency_cm-1": 303, "symmetry": "B1", "area_percent_of_strongest": null, "kinetic_energy_and_motion": "O 96%; stretches Gd–O"}, {"frequency_cm-1": 303, "symmetry": "A", "area_percent_of_strongest": null, "kinetic_energy_and_motion": "O 98%"}, {"frequency_cm-1": 303, "symmetry": "B3", "area_percent_of_strongest": null, "kinetic_energy_and_motion": "O 97%; stretches Gd–O"}, {"frequency_cm-1": 305, "symmetry": "B2", "area_percent_of_strongest": null, "kinetic_energy_and_motion": "O 95%; stretches Gd–O"}, {"frequency_cm-1": 308, "symmetry": "B3", "area_percent_of_strongest": null, "kinetic_energy_and_motion": "O 95%; stretches Gd–O"}, {"frequency_cm-1": 313, "symmetry": "A", "area_percent_of_strongest": null, "kinetic_energy_and_motion": "O 99%; stretches Gd–O"}, {"frequency_cm-1": 325, "symmetry": "B1", "area_percent_of_strongest": null, "kinetic_energy_and_motion": "O 98%"}, {"frequency_cm-1": 325, "symmetry": "B3", "area_percent_of_strongest": null, "kinetic_energy_and_motion": "O 97%; stretches Gd–O"}, {"frequency_cm-1": 327, "symmetry": "B2", "area_percent_of_strongest": null, "kinetic_energy_and_motion": "O 99%; stretches Gd–O"}, {"frequency_cm-1": 328, "symmetry": "A", "area_percent_of_strongest": null, "kinetic_energy_and_motion": "O 98%; stretches Gd–O"}, {"frequency_cm-1": 329, "symmetry": "B3", "area_percent_of_strongest": null, "kinetic_energy_and_motion": "O 98%; stretches Gd–O"}, {"frequency_cm-1": 331, "symmetry": "B2", "area_percent_of_strongest": null, "kinetic_energy_and_motion": "O 98%; stretches Gd–O"}, {"frequency_cm-1": 331, "symmetry": "A", "area_percent_of_strongest": null, "kinetic_energy_and_motion": "O 98%; stretches Gd–O"}, {"frequency_cm-1": 332, "symmetry": "B1", "area_percent_of_strongest": null, "kinetic_energy_and_motion": "O 98%; stretches Gd–O"}, {"frequency_cm-1": 336, "symmetry": "B3", "area_percent_of_strongest": null, "kinetic_energy_and_motion": "O 94%; stretches Gd–O"}, {"frequency_cm-1": 338, "symmetry": "B2", "area_percent_of_strongest": null, "kinetic_energy_and_motion": "O 94%; stretches Gd–O"}, {"frequency_cm-1": 342, "symmetry": "B1", "area_percent_of_strongest": null, "kinetic_energy_and_motion": "O 94%; stretches Gd–O"}, {"frequency_cm-1": 345, "symmetry": "A", "area_percent_of_strongest": null, "kinetic_energy_and_motion": "O 97%; stretches Gd–O"}, {"frequency_cm-1": 357, "symmetry": "B1", "area_percent_of_strongest": null, "kinetic_energy_and_motion": "O 96%; stretches Gd–O"}, {"frequency_cm-1": 360, "symmetry": "A", "area_percent_of_strongest": null, "kinetic_energy_and_motion": "O 97%; stretches Gd–O"}, {"frequency_cm-1": 362, "symmetry": "A", "area_percent_of_strongest": null, "kinetic_energy_and_motion": "O 97%; stretches Gd–O"}, {"frequency_cm-1": 362, "symmetry": "B2", "area_percent_of_strongest": null, "kinetic_energy_and_motion": "O 97%; stretches Gd–O"}, {"frequency_cm-1": 364, "symmetry": "B3", "area_percent_of_strongest": null, "kinetic_energy_and_motion": "O 96%; stretches Gd–O"}, {"frequency_cm-1": 367, "symmetry": "A", "area_percent_of_strongest": null, "kinetic_energy_and_motion": "O 97%; stretches Gd–O"}, {"frequency_cm-1": 371, "symmetry": "B2", "area_percent_of_strongest": null, "kinetic_energy_and_motion": "O 97%; stretches Gd–O"}, {"frequency_cm-1": 372, "symmetry": "B3", "area_percent_of_strongest": null, "kinetic_energy_and_motion": "O 98%; stretches Gd–O"}, {"frequency_cm-1": 375, "symmetry": "B1", "area_percent_of_strongest": null, "kinetic_energy_and_motion": "O 97%; stretches Gd–O"}, {"frequency_cm-1": 376, "symmetry": "A", "area_percent_of_strongest": null, "kinetic_energy_and_motion": "O 96%; stretches Gd–O"}, {"frequency_cm-1": 383, "symmetry": "B2", "area_percent_of_strongest": null, "kinetic_energy_and_motion": "O 99%"}, {"frequency_cm-1": 385, "symmetry": "B1", "area_percent_of_strongest": null, "kinetic_energy_and_motion": "O 99%; stretches Gd–O"}, {"frequency_cm-1": 389, "symmetry": "B3", "area_percent_of_strongest": null, "kinetic_energy_and_motion": "O 99%; stretches Gd–O"}, {"frequency_cm-1": 397, "symmetry": "A", "area_percent_of_strongest": null, "kinetic_energy_and_motion": "O 98%; stretches Gd–O"}, {"frequency_cm-1": 410, "symmetry": "B3", "area_percent_of_strongest": null, "kinetic_energy_and_motion": "O 98%; stretches Gd–O"}, {"frequency_cm-1": 411, "symmetry": "B2", "area_percent_of_strongest": null, "kinetic_energy_and_motion": "O 98%; stretches Gd–O"}, {"frequency_cm-1": 413, "symmetry": "B1", "area_percent_of_strongest": null, "kinetic_energy_and_motion": "O 98%; stretches Gd–O"}, {"frequency_cm-1": 421, "symmetry": "A", "area_percent_of_strongest": null, "kinetic_energy_and_motion": "O 98%; stretches Gd–O"}, {"frequency_cm-1": 424, "symmetry": "B2", "area_percent_of_strongest": null, "kinetic_energy_and_motion": "O 99%; stretches Gd–O"}, {"frequency_cm-1": 427, "symmetry": "B1", "area_percent_of_strongest": null, "kinetic_energy_and_motion": "O 99%; stretches Gd–O"}, {"frequency_cm-1": 433, "symmetry": "B3", "area_percent_of_strongest": null, "kinetic_energy_and_motion": "O 99%; stretches Gd–O"}, {"frequency_cm-1": 441, "symmetry": "B3", "area_percent_of_strongest": null, "kinetic_energy_and_motion": "O 99%; stretches Gd–O"}, {"frequency_cm-1": 441, "symmetry": "B1", "area_percent_of_strongest": null, "kinetic_energy_and_motion": "O 99%; stretches Gd–O"}, {"frequency_cm-1": 442, "symmetry": "B2", "area_percent_of_strongest": null, "kinetic_energy_and_motion": "O 99%; stretches Gd–O"}, {"frequency_cm-1": 454, "symmetry": "B2", "area_percent_of_strongest": null, "kinetic_energy_and_motion": "O 99%; stretches Gd–O"}, {"frequency_cm-1": 456, "symmetry": "B3", "area_percent_of_strongest": null, "kinetic_energy_and_motion": "O 99%; stretches Gd–O"}, {"frequency_cm-1": 458, "symmetry": "B1", "area_percent_of_strongest": null, "kinetic_energy_and_motion": "O 99%; stretches Gd–O"}, {"frequency_cm-1": 488, "symmetry": "A", "area_percent_of_strongest": null, "kinetic_energy_and_motion": "O 98%; stretches Gd–O"}, {"frequency_cm-1": 509, "symmetry": "B2", "area_percent_of_strongest": null, "kinetic_energy_and_motion": "O 97%; stretches Gd–O"}, {"frequency_cm-1": 515, "symmetry": "B1", "area_percent_of_strongest": null, "kinetic_energy_and_motion": "O 97%; stretches Gd–O"}, {"frequency_cm-1": 516, "symmetry": "B3", "area_percent_of_strongest": null, "kinetic_energy_and_motion": "O 98%; stretches Gd–O"}, {"frequency_cm-1": 537, "symmetry": "B1", "area_percent_of_strongest": null, "kinetic_energy_and_motion": "O 97%; stretches Gd–O"}, {"frequency_cm-1": 539, "symmetry": "B3", "area_percent_of_strongest": null, "kinetic_energy_and_motion": "O 97%; stretches Gd–O"}, {"frequency_cm-1": 540, "symmetry": "B2", "area_percent_of_strongest": null, "kinetic_energy_and_motion": "O 97%; stretches Gd–O"}, {"frequency_cm-1": 548, "symmetry": "A", "area_percent_of_strongest": null, "kinetic_energy_and_motion": "O 100%; stretches Gd–O"}, {"frequency_cm-1": 553, "symmetry": "A", "area_percent_of_strongest": null, "kinetic_energy_and_motion": "O 100%; stretches Gd–O"}, {"frequency_cm-1": 559, "symmetry": "A", "area_percent_of_strongest": null, "kinetic_energy_and_motion": "O 100%; stretches Gd–O"}, {"frequency_cm-1": 566, "symmetry": "A", "area_percent_of_strongest": null, "kinetic_energy_and_motion": "O 98%; stretches Gd–O"}, {"frequency_cm-1": 569, "symmetry": "A", "area_percent_of_strongest": null, "kinetic_energy_and_motion": "O 98%; stretches Gd–O"}, {"frequency_cm-1": 570, "symmetry": "B3", "area_percent_of_strongest": null, "kinetic_energy_and_motion": "O 98%; stretches Gd–O"}, {"frequency_cm-1": 572, "symmetry": "B1", "area_percent_of_strongest": null, "kinetic_energy_and_motion": "O 98%; stretches Gd–O"}, {"frequency_cm-1": 576, "symmetry": "B2", "area_percent_of_strongest": null, "kinetic_energy_and_motion": "O 98%; stretches Gd–O"}], "optical_modes_by_where_symmetry_allows_them": {"Raman": "27A", "Raman and infrared": "30B1 + 30B2 + 30B3"}, "mean_electronic_permittivity_in_PBEsol": null}, "structure": {"cell": {"a": 10.739, "b": 10.742, "c": 10.755}, "sites": [["Gd", "4a", 0.0312, 0, 0.25], ["Gd", "4b", 0.25, 0.4706, 0], ["Gd", "4b", 0.25, 0.9683, 0], ["Gd", "4c", 0, 0.25, 0.0297], ["Gd", "4c", 0, 0.25, 0.5332], ["Gd", "8d", 0.2471, 0.2494, 0.7518], ["Lu", "4a", 0.5324, 0, 0.25], ["O", "8d", 0.1049, 0.3543, 0.877], ["O", "8d", 0.1107, 0.1518, 0.3794], ["O", "8d", 0.1169, 0.1055, 0.6537], ["O", "8d", 0.1215, 0.3906, 0.1502], ["O", "8d", 0.1498, 0.38, 0.6121], ["O", "8d", 0.1508, 0.1209, 0.1084]], "relaxed_in": "r²SCAN", "starting_structure": "a guess, made by putting other elements into another crystal's structure, and relaxing or resizing it with learned potentials"}, "ground_state": {"method": "r²SCAN", "program": "dft", "energy_above_hull_meV_per_atom": 4, "magnetic_order": "ferrimagnetic"}, "notes_on_the_results": {"notes": ["By the unsettled areas, the line of largest area, at 364 cm⁻¹ and of symmetry B3, has an efficiency of 110 × 10⁻⁹ per cm and steradian, and 22% of the area of all the transverse lines. Together, they have 504 × 10⁻⁹ per cm and steradian.", "The line at 362 cm⁻¹ is 99% as strong as the strongest, so a small error could make them change places.", "A spectrum might not resolve the strongest and the line at 362.4 cm⁻¹. As one line, they would have an efficiency of 220 × 10⁻⁹ per cm and steradian, but only vibrations that symmetry makes equal count as one line here.", "In the vibration at 364 cm⁻¹, with the largest move of an atom taken as 0.1 Å, the first-order changes of length include −0.03 to +0.03 Å for Lu–O (2.22 to 2.33 Å long, and changing most at 2.22) and −0.10 to +0.10 Å for Gd–O (2.28 to 2.40 Å long, and changing most at 2.29).", "For the three strongest lines by the unsettled areas, the sites with at least 15% of the kinetic energy are: O6 (29%), O5 (20%) and O4 (17%) in the B3 line at 364 cm⁻¹; O1 (26%), O2 (17%), O5 (16%) and O4 (15%) in the B2 line at 362 cm⁻¹; O4 (34%), O3 (23%) and O2 (16%) in the B1 line at 357 cm⁻¹. An element's sites are numbered in the structure's order.", "A separate calculation of its harmonic spectrum, by frozen waves, found no imaginary mode at its own wavevectors."]}, "run_times": {"this_property": ["r²SCAN finite-difference Γ-point phonons with their ground state (40 atoms, 3×3×3 k-mesh, spin-polarised): 75 min on 16 vCPUs (AMD EPYC).", "PBEsol single point, 4 runs (40 atoms, spin-polarised): from 16 s to 60 s (both of those: 3×3×3 k-mesh) on 16 vCPUs, summing to 3.2 min.", "PBEsol DFPT Raman tensors and χ⁽²⁾ with their ground state (40 atoms, 2×2×2 k-mesh, 4×4×4 k-mesh for the field's response in a reduced basis, spin-polarised): 1.8 h on 32 vCPUs (Intel Xeon).", "PBEsol DFPT permittivity and Born charges with their ground state (40 atoms, 3×3×3 k-mesh, further k-points of its own for the field's response, spin-polarised): 3.8 min on 16 vCPUs (Intel Xeon).", "PBEsol single point with band energies, 2 runs (40 atoms, 72 k-points, spin-polarised): 2.0 min (bands at 8 k-points) and 2.0 min (bands at 38 k-points) on 16 vCPUs (Intel Xeon).", "Together these used 80 vCPU-hours."]}}